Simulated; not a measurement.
{"formula": "WMoS4", "space_group": "P-6m2", "property": "infrared spectrum", "method": {"name": "r²SCAN+rVV10, from the harmonic vibrations at Γ and the Born charges, with the response to a field in r²SCAN", "program": "our DFT code", "known_error": "In our tests of r²SCAN on 200 measured infrared and Raman lines of 41 crystals, half of the frequencies were within 1.6% and nine in ten within 7%, soft ones worst, but no intensity was compared with a measurement."}, "notes": ["By symmetry, the optical modes are 2A1′ + 2E″, seen in Raman spectra alone; 3A2″, seen in infrared spectra alone; and 3E′, seen in both Raman and infrared spectra.", "The lines are at their harmonic, transverse frequencies. Stability away from Γ wasn't calculated. Intensities are areas, averaged over directions and for a mole of the formula as it's written. A relative one has the largest as 100, and is null where symmetry forbids the line. Brackets give the direction of the field that is absorbed. Only the main shares of the kinetic energy are given. A line with no motion named may still stretch bonds.", "The values leave out spin–orbit coupling."], "caution": "The crystal's structure or ground state is in some doubt; see the notes after the results.", "structure": {"cell": {"a": 3.171, "c": 12.464}, "sites": [["W", "1a", 0, 0, 0], ["Mo", "1d", "1/3", "2/3", 0.5], ["S", "2g", 0, 0, 0.3751], ["S", "2h", "1/3", "2/3", 0.1253]], "relaxed_in": "r²SCAN+rVV10", "starting_structure": "a calculated one from the Alexandria database"}, "values": {"infrared_active_lines": 6, "strongest_line_cm-1": 384, "its_intensity_km_per_mol": 38.8, "total_intensity_km_per_mol": 54.3, "highest_polar_longitudinal_frequency_cm-1": 473, "lines": [{"frequency_cm-1": 28, "symmetry": "E′ (⊥ c)", "relative_intensity": 0, "raman_active": true, "kinetic_energy": "Mo 37%, S 34%, W 29%"}, {"frequency_cm-1": 49, "symmetry": "A2″ (∥ c)", "relative_intensity": 0, "raman_active": false, "kinetic_energy": "Mo 37%, S 33%, W 30%"}, {"frequency_cm-1": 286, "symmetry": "E″", "relative_intensity": null, "raman_active": true, "kinetic_energy": "S 100%", "motion": "stretches Mo–S"}, {"frequency_cm-1": 297, "symmetry": "E″", "relative_intensity": null, "raman_active": true, "kinetic_energy": "S 100%", "motion": "stretches W–S"}, {"frequency_cm-1": 356, "symmetry": "E′ (⊥ c)", "relative_intensity": 19, "raman_active": true, "kinetic_energy": "S 74%, W 26%", "motion": "stretches W–S"}, {"frequency_cm-1": 384, "symmetry": "E′ (⊥ c)", "relative_intensity": 100, "raman_active": true, "kinetic_energy": "S 60%, Mo 40%", "motion": "stretches Mo–S"}, {"frequency_cm-1": 412, "symmetry": "A1′", "relative_intensity": null, "raman_active": true, "kinetic_energy": "S 100%", "motion": "stretches Mo–S"}, {"frequency_cm-1": 424, "symmetry": "A1′", "relative_intensity": null, "raman_active": true, "kinetic_energy": "S 100%", "motion": "stretches W–S"}, {"frequency_cm-1": 440, "symmetry": "A2″ (∥ c)", "relative_intensity": 7, "raman_active": false, "kinetic_energy": "S 75%, W 25%", "motion": "stretches W–S"}, {"frequency_cm-1": 472, "symmetry": "A2″ (∥ c)", "relative_intensity": 14, "raman_active": false, "kinetic_energy": "S 61%, Mo 39%", "motion": "stretches Mo–S"}]}, "ground_state": {"method": "r²SCAN+rVV10", "program": "our DFT code", "energy_above_hull_meV_per_atom": 0, "magnetic_order": "none"}, "repeats": [{"of": "the infrared spectrum", "report": ["Where the record gives no value, any figure that this repeat has for it isn't a value either.", "The force constants were calculated again, by displacements in VASP with r²SCAN+rVV10, on the first calculation's structure, with no atom relaxed again. The highest mode lies at 472 cm⁻¹. The line at 384 cm⁻¹ moves to 384. The strengths rest on Born charges from Berry phases in VASP with r²SCAN+rVV10. The strongest line, at 384 cm⁻¹ and of symmetry E′, has 36.3 km/mol for each formula unit. All the infrared modes together have 50.1, or 0.46 km/mol for each Å³. The strongest has 73% of the whole spectrum's strength."]}], "notes_on_the_results": {"notes": ["The Born charges, as means over directions and each element's atoms, are −0.40 for W, −0.74 for Mo and 0.28 for S.", "The remaining notes are on the crystal's structure and ground state.", "The crystal's relaxation began in space group P3m1 with 6 atoms in the primitive cell, and ended within 0.03 Å of the higher symmetry of space group P-6m2.", "At its size, the gap in r²SCAN+rVV10 is typically 20 to 40% too narrow, by our tests, and can be under half the real one."]}, "run_times": {"this_property": ["Our DFT code, r²SCAN+rVV10 finite-difference Γ-point phonons with their ground state (6 atoms, 225 k-points): 67 s on 16 vCPUs (AMD EPYC).", "Our DFT code, r²SCAN DFPT permittivity and Born charges with their ground state (6 atoms, 225 k-points, 4,704-point non-uniform k-mesh for the field's response in a reduced basis): 8.3 min on 16 vCPUs (AMD EPYC).", "Together these used 2.5 vCPU-hours."]}}